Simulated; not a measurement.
{"formula": "Sn3Se4", "space_group": "R-3m", "property": "relaxed structure and formation energy", "method": {"name": "r²SCAN+rVV10", "program": "dft", "known_error": "On layered crystals in our tests, it missed measured formation enthalpies by 0.08 eV per atom and volumes by 1.9% on average. Its competing phases and elements may have used any of our builds. Put on one zero, their energies agreed within 0.13 meV per atom in nine of ten, but about one magnetic run in fifty ended in another state."}, "notes": ["A learned potential took the relaxation's first steps, and DFT finished it. No distortion of lower symmetry was looked for, except any that an order of spins or orbitals brings, so the crystal may be unstable against one.", "The values with spin–orbit coupling rest on a further run, with no atom moved. All the others leave it out.", "The hull is built from a list of measured and predicted phases of these elements, in the same method. Most of those were relaxed by a learned potential and then loosely by DFT, which in a few left the potential's cell as it was.", "The states at the Fermi level are averaged over about 0.1 eV.", "A label such as Sn1 counts that element's sites, in the structure's order.", "The formation energy is relative to grey Sn and trigonal Se.", "Our list of phases has no other structure of this formula, so none was compared."], "structure": {"cell": {"a": 4.046, "c": 39.178}, "sites": [["Sn", "3a", 0, 0, 0], ["Sn", "6c", 0, 0, 0.2409], ["Se", "6c", 0, 0, 0.1295], ["Se", "6c", 0, 0, 0.3756]], "relaxed_in": "r²SCAN+rVV10", "before_relaxation": {"source": "a calculated one from the Alexandria database", "space_group": "R-3m", "cell": {"a": 4.117, "c": 39.981}, "sites": [["Sn", "3a", 0, 0, 0], ["Sn", "6c", 0, 0, 0.2424], ["Se", "6c", 0, 0, 0.1274], ["Se", "6c", 0, 0, 0.3751]]}}, "values": {"formation_energy_eV_per_atom": -0.424, "energy_above_hull_meV_per_atom": 39, "cohesive_energy_eV_per_atom": 3.45, "band_gap_eV": 0.0, "states_at_fermi_level_per_eV_per_atom": 0.35, "unenhanced_sommerfeld_coefficient_mJ_per_K2_per_mol_of_atoms": 0.83, "density_g_per_cm3": 6.03, "volume_Å3_per_atom": 26.45, "magnetic_order": "none", "formation_energy_with_spin_orbit_eV_per_atom": -0.417, "band_gap_with_spin_orbit_eV": 0.0, "states_at_fermi_level_with_spin_orbit_per_eV_per_atom": 0.35, "dimensions_of_bonding": 2, "is_polar": false, "nearest_neighbours_Å": {"Sn–Se": 2.75}, "neighbours": {"Sn1": "6 Se at 2.86 Å [SnSe₆ octahedron]", "Sn2": "6 Se (3 at 2.75 and 3 at 3.05 Å)", "Se1": "3 Sn at 2.75 Å", "Se2": "6 Sn (3 at 2.86 and 3 at 3.05 Å)"}, "lowest_mixture_of_other_formulas": [{"formula": "SnSe", "space_group": "Pnma", "share_of_atoms": 0.571, "formation_energy_eV_per_atom": -0.478, "structure_is_from": "the Materials Project"}, {"formula": "SnSe2", "space_group": "P-3m1", "share_of_atoms": 0.429, "formation_energy_eV_per_atom": -0.443, "structure_is_from": "the Materials Project"}], "energy_above_that_mixture_meV_per_atom": 39}, "notes_on_the_results": {"notes": ["Through its 6 Se, Sn1 shares edges with 12 Sn, and corners with 6 Sn (Sn–Se–Sn 175°). Through its 6 Se, Sn2 shares edges with 9 Sn, and corners with 3 Sn (Sn–Se–Sn 175°).", "The strongest bonds, judged by their lengths, form layers, and the shortest contact between those is Se–Se at 3.73 Å.", "The relaxed crystal is itself among the listed phases, one from Alexandria.", "No moments survive from a start with parallel spins."]}, "run_times": {"relaxation_and_ground_state": ["The learned potential PET-MAD, first guess at the structure, which DFT may not use (7 atoms): 10 s on 4 vCPUs (Intel Xeon).", "r²SCAN+rVV10 single point, 3 runs (7 atoms): from 5 s (196 k-points, light settings) to 7 s (196 k-points, spin-polarised, light settings) on 4 vCPUs (AMD EPYC), summing to 19 s.", "r²SCAN+rVV10 relaxation, 2 runs (7 atoms): 6 s (432 k-points, 6 steps) and 9 s (256 k-points, 8 steps) on 16 vCPUs (AMD EPYC).", "r²SCAN+rVV10 single point with band energies (7 atoms, 256 k-points, bands at 111 k-points): 9 s on 16 vCPUs (AMD EPYC).", "r²SCAN+rVV10 single point with density of states (7 atoms, 98 k-points, 784-point k-mesh for the density of states): 10 s on 4 vCPUs (AMD EPYC).", "r²SCAN+rVV10+SOC single point with density of states (7 atoms, 98 k-points, 784-point k-mesh for the density of states): 10 s on 16 vCPUs (AMD EPYC).", "Together these used 12 vCPU-minutes."]}}